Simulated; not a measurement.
{"material": "amorphous Hf₇₃Al₂₇ oxide", "family": "amorphous high-κ oxides", "design": {"base": "Hf", "second": "Al", "second_percent": 27, "third": null, "third_percent": 0, "fourth": null, "fourth_percent": 0, "nitrogen": 0}, "nominal_atomic_percent": {"Al": 9.42, "Hf": 25.48, "O": 65.1}, "method": "One cell of this glass, which learned potentials quenched from the melt and DFT then relaxed. One cell's values scatter about the glass's. Springs kept the hot anions from pairing. So fast a quench leaves more disorder than a real glass has, and the composition may really crystallise or unmix. VASP then calculated the cells in r²SCAN+rVV10 at one k-point, without spin. A learned potential proposes how the ions follow a strain or a field, and directions in which it slides are pinned. That can leave one cell's modulus a fifth too high. The moduli are Voigt's averages, an upper bound. Neighbours are counted within 1.32 times the cation's usual distance to its three nearest anions, and their means are over the cations. The mean bond length averages each kind of bond's median. The formation energy is from the elements' crystals and molecules, with no correction. The electrons' responses are plain r²SCAN's. The spectrum is of independent electrons on a finer mesh, with the empty bands raised by HSE06's shift. Tauc's line is fitted where α is 30,000 to 200,000 per cm, and no gap is given where it ends well below the cells' lowest transitions. The index is at 633 nm, from ε∞ in a finite field, with that spectrum's dispersion.", "check_against_measurements": {"summary": "Against measurements on dense films and bulk glasses of oxides and oxynitrides, this method's mean error, and its root-mean-square error in a change, were: density 1% low and 5% (45 cases); Young's modulus 18% low and 21% (29 cases); index 1% high and 3% (34 cases); dielectric constant κ 3% low and 37% (76 cases); Tauc gap 13% low and 23% (31 cases, and 1 with no value). Over amorphous materials of all sorts, they were 1% high and 2% for 50 bond lengths, and 1% high and 13% for 53 coordination numbers. No formation energy or thermal conductivity was compared.", "properties": {"density": {"bar": "met", "least_change_taken_as_resolved": "12%"}, "Young's modulus": {"bar": "missed, with an error in a change of 21% (23% among films), against a bar of 11% and 64% for predicting no change", "least_change_taken_as_resolved": "26%"}, "refractive index": {"bar": "missed, with an error in a change of 4.1% among films, against a bar of 3.5% and 19% for predicting no change", "least_change_taken_as_resolved": "7%"}, "dielectric constant κ": {"bar": "missed, with an error in a change of 37% (45% among films), against a bar of 15% and 90% for predicting no change", "least_change_taken_as_resolved": "57%"}, "Tauc gap": {"bar": "missed, with an error in a change of 23%, against a bar of 9% and 39% for predicting no change", "least_change_taken_as_resolved": "26%"}, "mean bond length": {"bar": "missed, with an error in a change of 2.7% among films, against a bar of 2% and 22% for predicting no change", "least_change_taken_as_resolved": "4%"}, "mean coordination number": {"bar": "missed, with an error in a change of 13% (15% among films), against a bar of 10% and 69% for predicting no change", "least_change_taken_as_resolved": "17%"}}}, "atoms_in_the_cell": {"Al": 8, "Hf": 26, "O": 64}, "density_g_per_cm3": 8.145, "youngs_modulus_gpa": 142.122, "mean_coordination": 5.824, "mean_bond_length_angstrom": 2.039, "formation_energy_ev_per_atom": -3.606, "static_dielectric_constant": 14.312, "refractive_index": 1.998, "tauc_gap_ev": 5.384, "bulk_modulus_gpa": 140.49, "shear_modulus_gpa": 53.373, "electronic_dielectric_constant": 3.887, "hse06_gap_between_levels_at_gamma_ev": 4.718, "failures": [], "structure_from_the_learned_potential": {"cubic_cell_side_angstrom": 10.634, "positions_angstrom": {"Al": [[10.059, 8.893, 8.871], [6.577, 0.212, 3.59], [9.346, 3.995, 8.225], [9.117, 2.127, 4.359], [4.545, 6.122, 6.483], [0.844, 9.777, 3.699], [0.534, 5.65, 3.637], [4.066, 2.997, 6.299]], "Hf": [[3.006, 5.623, 1.573], [0.693, 1.697, 7.183], [7.25, 9.033, 0.648], [0.099, 8.027, 1.09], [3.271, 0.277, 5.031], [1.666, 4.774, 6.236], [3.313, 0.372, 8.522], [1.019, 0.566, 0.118], [1.591, 2.666, 3.123], [6.637, 5.401, 1.165], [3.346, 7.678, 4.199], [5.786, 9.387, 6.536], [5.56, 1.536, 0.417], [4.29, 4.095, 9.542], [9.937, 3.293, 1.087], [8.001, 6.921, 6.836], [1.065, 7.742, 6.626], [8.311, 0.737, 9.325], [0.857, 5.709, 9.741], [6.504, 2.134, 7.192], [4.926, 2.949, 3.423], [8.964, 10.24, 6.035], [3.584, 9.408, 1.43], [7.15, 5.074, 4.435], [5.251, 7.5, 9.368], [8.43, 8.014, 3.561]], "O": [[8.356, 3.62, 4.747], [7.255, 0.166, 7.086], [2.497, 4.57, 10.297], [1.317, 9.477, 1.99], [2.812, 6.81, 6.156], [3.74, 4.668, 5.738], [1.463, 1.278, 8.99], [9.862, 9.43, 4.292], [1.278, 2.161, 1.216], [1.752, 8.855, 4.957], [9.701, 1.614, 10.513], [3.551, 9.566, 3.494], [7.275, 0.41, 0.534], [4.442, 9.271, 8.147], [10.192, 4.203, 9.809], [0.052, 3.615, 7.166], [3.941, 7.424, 2.215], [10.118, 1.307, 5.603], [10.039, 2.31, 2.9], [6.868, 9.338, 2.745], [2.262, 6.13, 3.444], [0.973, 3.988, 4.486], [6.304, 5.718, 6.114], [4.537, 1.117, 6.904], [8.242, 9.339, 9.465], [5.75, 2.949, 5.317], [5.7, 4.7, 2.974], [6.505, 7.857, 7.829], [1.131, 8.765, 8.254], [0.382, 6.202, 5.399], [5.176, 8.972, 0.198], [4.419, 5.986, 8.299], [4.188, 0.638, 1.57], [3.288, 3.675, 2.395], [5.351, 10.561, 4.87], [5.124, 3.487, 7.776], [8.569, 5.482, 7.933], [6.363, 1.37, 9.116], [8.202, 4.217, 1.192], [4.899, 7.789, 5.501], [1.758, 6.89, 0.601], [10.301, 7.044, 2.887], [1.561, 0.734, 3.893], [1.204, 5.974, 7.874], [7.531, 8.786, 5.454], [7.964, 0.783, 4.51], [10.156, 7.23, 9.917], [9.843, 0.171, 7.907], [8.305, 2.585, 8.034], [2.41, 2.932, 7.002], [8.884, 8.543, 1.61], [5.671, 3.557, 0.34], [3.383, 2.228, 4.584], [9.559, 8.313, 7.099], [6.195, 1.695, 2.617], [7.33, 6.469, 2.744], [0.641, 4.618, 2.012], [6.903, 7.032, 10.534], [3.972, 1.961, 9.708], [2.707, 10.083, 10.331], [4.681, 5.828, 0.231], [10.498, 9.652, 10.469], [2.16, 0.267, 6.715], [8.517, 6.464, 4.94]]}}, "structure_relaxed_by_dft": {"cubic_cell_side_angstrom": 10.623, "positions_angstrom": {"Al": [[10.053, 8.88, 8.868], [6.565, 0.217, 3.586], [9.337, 3.988, 8.216], [9.103, 2.115, 4.357], [4.535, 6.113, 6.469], [0.852, 9.755, 3.705], [0.522, 5.645, 3.634], [4.068, 2.99, 6.281]], "Hf": [[2.991, 5.61, 1.573], [0.697, 1.699, 7.177], [7.245, 9.021, 0.652], [0.095, 8.018, 1.09], [3.267, 0.265, 5.03], [1.666, 4.777, 6.22], [3.296, 0.366, 8.514], [0.999, 0.581, 0.112], [1.587, 2.655, 3.124], [6.618, 5.398, 1.166], [3.363, 7.664, 4.18], [5.79, 9.384, 6.547], [5.556, 1.532, 0.408], [4.276, 4.081, 9.527], [9.928, 3.289, 1.082], [7.987, 6.912, 6.821], [1.068, 7.737, 6.623], [8.293, 0.727, 9.305], [0.856, 5.705, 9.724], [6.498, 2.132, 7.172], [4.916, 2.937, 3.412], [8.967, 10.219, 6.038], [3.578, 9.408, 1.43], [7.146, 5.07, 4.419], [5.234, 7.492, 9.36], [8.415, 8.008, 3.559]], "O": [[8.346, 3.608, 4.754], [7.266, 0.166, 7.096], [2.488, 4.562, 10.279], [1.328, 9.445, 2.001], [2.809, 6.782, 6.133], [3.748, 4.656, 5.707], [1.465, 1.296, 8.981], [9.868, 9.398, 4.307], [1.276, 2.166, 1.219], [1.783, 8.856, 4.966], [9.69, 1.612, 10.494], [3.558, 9.551, 3.484], [7.273, 0.409, 0.52], [4.438, 9.261, 8.146], [10.174, 4.204, 9.8], [0.061, 3.621, 7.162], [3.948, 7.408, 2.203], [10.105, 1.304, 5.6], [10.022, 2.307, 2.898], [6.844, 9.33, 2.742], [2.242, 6.137, 3.431], [0.969, 3.986, 4.476], [6.291, 5.734, 6.088], [4.531, 1.109, 6.897], [8.245, 9.319, 9.453], [5.743, 2.93, 5.301], [5.697, 4.69, 2.969], [6.501, 7.851, 7.835], [1.149, 8.761, 8.258], [0.377, 6.208, 5.388], [5.166, 8.98, 0.194], [4.412, 5.977, 8.283], [4.174, 0.657, 1.587], [3.279, 3.674, 2.396], [5.35, 10.557, 4.869], [5.121, 3.483, 7.76], [8.542, 5.465, 7.921], [6.345, 1.366, 9.095], [8.196, 4.223, 1.215], [4.885, 7.806, 5.52], [1.751, 6.878, 0.594], [10.263, 7.02, 2.872], [1.56, 0.726, 3.892], [1.2, 5.981, 7.856], [7.523, 8.769, 5.46], [7.957, 0.767, 4.51], [10.139, 7.224, 9.907], [9.85, 0.156, 7.902], [8.301, 2.574, 8.026], [2.418, 2.936, 6.989], [8.886, 8.582, 1.629], [5.677, 3.548, 0.332], [3.377, 2.215, 4.577], [9.558, 8.294, 7.095], [6.204, 1.697, 2.606], [7.298, 6.483, 2.739], [0.646, 4.613, 2.0], [6.886, 7.035, 10.531], [3.964, 1.961, 9.698], [2.703, 10.089, 10.325], [4.671, 5.81, 0.226], [10.492, 9.638, 10.464], [2.149, 0.272, 6.712], [8.511, 6.45, 4.928]]}}, "run_times": ["melt and quench on the learned potential PET-MAD-S 1.6, 6 runs (98 to 103 atoms): 4,710 to 4,910 s each on 4 vCPUs (AMD EPYC).", "r²SCAN+rVV10 relaxation in VASP, 6 runs (98 to 103 atoms): 224 to 498 s each on 16 vCPUs (AMD EPYC, Intel Xeon).", "r²SCAN response to a field in VASP, 4 runs (98 to 103 atoms): 670 to 1,364 s each on 16 vCPUs (AMD EPYC, Intel Xeon).", "r²SCAN+rVV10 force constants in VASP, 4 runs (98 to 103 atoms): 366 to 830 s each on 16 vCPUs (AMD EPYC).", "r²SCAN+rVV10 elastic constants in VASP, 6 runs (98 to 103 atoms): 756 to 1,774 s each on 16 vCPUs (AMD EPYC, Intel Xeon).", "HSE06 levels in VASP, 4 runs (98 to 103 atoms): 146 to 325 s each on 16 vCPUs (AMD EPYC, Intel Xeon).", "r²SCAN optical spectrum in VASP, 4 runs (98 to 103 atoms): 541 to 836 s each on 16 vCPUs (AMD EPYC, Intel Xeon)."]}